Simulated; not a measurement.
{"formula": "Ca2AuN", "space_group": "R-3m", "property": "band gap", "method": {"name": "HSE06, without phonons or spin–orbit coupling, but for the values that name the coupling", "program": "dft", "known_error": "In our tests on 150 semiconductors to which it gave 1 to 4 eV, HSE06 missed the measured gap by 0.3 eV on average, and was up to about 1 eV too narrow in ionic ones."}, "notes": ["The change that spin–orbit coupling makes to the gap is from HSE06 made self-consistent with it.", "In our tests on 16 gaps under 4 eV, HSE06 with the coupling was 0.2 eV narrower than measured on average, and it can be 1 eV narrower in an ionic crystal.", "Coordinates of k are in the reciprocal axes of the conventional cell."], "structure": {"cell": {"a": 3.632, "c": 21.17}, "sites": [["Ca", "6c", 0, 0, 0.225], ["Au", "3a", 0, 0, 0], ["N", "3b", 0, 0, 0.5]], "relaxed_in": "r²SCAN", "starting_structure": "a calculated one from the Alexandria database"}, "values": {"band_gap_eV": 1.34, "gap_type": "direct", "valence_top_at": "zone-boundary point k = (0.5, 0, 0.5)", "conduction_bottom_at": "zone-boundary point k = (0.5, 0, 0.5)", "least_direct_gap_eV": 1.34, "band_gap_with_spin_orbit_eV": 1.22, "least_direct_gap_with_spin_orbit_eV": 1.22}, "ground_state": {"method": "r²SCAN", "program": "dft", "energy_above_hull_meV_per_atom": 18, "band_gap_eV": 0.94, "band_gap_with_spin_orbit_eV": 0.82, "magnetic_order": "none"}, "notes_on_the_results": {"notes": ["The valence bands are as high at a point near k = (0, 0.38, 0.06), to within 0.01 eV.", "The remaining notes are on the crystal's structure and ground state.", "The crystal lies 18 meV per atom above another structure of this formula, a measured one (COD 1510065) in space group Cmcm."]}, "run_times": {"this_property": ["HSE06 single point with band energies, 2 runs (4 atoms, bands at 2 k-points): 7 s (49 k-points) and 18 s (256 k-points) on 16 vCPUs (AMD EPYC).", "HSE06+SOC single point with band energies (4 atoms, 49 k-points, bands at 2 k-points): 19 s on 16 vCPUs (AMD EPYC).", "Together these used 12 vCPU-minutes."]}}